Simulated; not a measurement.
{"formula": "Rb2AgSnBr5", "space_group": "Cmc2_1", "property": "relaxed structure and formation energy", "method": {"name": "r²SCAN+rVV10", "program": "dft"}, "notes": ["A learned potential took the relaxation's first steps, and DFT finished it. No distortion of lower symmetry was looked for, except any that an order of spins or orbitals brings, so the crystal may be unstable against one.", "The values with spin–orbit coupling rest on a further run, with no atom moved. All the others leave it out.", "The hull is built from a list of measured and predicted phases of these elements, in the same method. Most of those were relaxed by a learned potential and then loosely by DFT, which in a few left the potential's cell as it was.", "In our tests the cohesive energies of 22 transition metals missed by 0.4 eV per atom on average, and a compound carries its elements' errors in proportion.", "A label such as Rb1 counts that element's sites, in the structure's order.", "The formation energy is relative to bcc Rb, fcc Ag, grey Sn and solid Br₂.", "Our list of phases has no other structure of this formula, so none was compared.", "r²SCAN+rVV10 puts Cu's and Ag's filled d levels too high, so such a compound's gap is typically 1 to 2 eV too narrow, and can close."], "caution": "Some of these results are doubtful; see the notes after them.", "structure": {"cell": {"a": 4.485, "b": 19.133, "c": 13.789}, "sites": [["Rb", "4a", 0, 0.1111, 0], ["Rb", "4a", 0, 0.1288, 0.383], ["Ag", "4a", 0, 0.4871, 0.2286], ["Sn", "4a", 0, 0.2053, 0.6833], ["Br", "4a", 0, 0.0516, 0.6391], ["Br", "4a", 0, 0.2882, 0.0391], ["Br", "4a", 0, 0.3059, 0.3294], ["Br", "4a", 0, 0.36, 0.689], ["Br", "4a", 0, 0.4969, 0.9166]], "relaxed_in": "r²SCAN+rVV10", "before_relaxation": {"source": "a calculated one from the Alexandria database", "space_group": "Cmc2_1", "cell": {"a": 4.54, "b": 20.069, "c": 14.365}, "sites": [["Rb", "4a", 0, 0.1087, 0], ["Rb", "4a", 0, 0.1276, 0.3733], ["Ag", "4a", 0, 0.4534, 0.2356], ["Sn", "4a", 0, 0.2079, 0.6695], ["Br", "4a", 0, 0.0502, 0.6362], ["Br", "4a", 0, 0.2846, 0.0279], ["Br", "4a", 0, 0.3052, 0.3124], ["Br", "4a", 0, 0.3497, 0.6834], ["Br", "4a", 0, 0.4987, 0.9059]]}}, "values": {"formation_energy_eV_per_atom": -1.269, "energy_above_hull_meV_per_atom": 25, "cohesive_energy_eV_per_atom": 3.01, "band_gap_eV": 2.53, "gap_is_direct": false, "least_direct_gap_eV": 2.65, "density_g_per_cm3": 4.47, "volume_Å3_per_atom": 32.87, "magnetic_order": "none", "formation_energy_with_spin_orbit_eV_per_atom": -1.263, "band_gap_with_spin_orbit_eV": 2.45, "least_direct_gap_with_spin_orbit_eV": 2.56, "dimensions_of_bonding": 3, "is_polar": true, "nearest_neighbours_Å": {"Ag–Br": 2.61, "Sn–Br": 2.96, "Rb–Br": 3.32}, "neighbours": {"Rb1 and Rb2": "8 Br at 3.32 to 3.83 Å", "Ag": "4 Br (1 at 2.61, 2 at 2.66 and 1 at 2.98 Å) [AgBr₄, with angles of 94, 101, 115 and 120°]", "Sn": "6 Br (1 at 2.96, 3 at 3.00 and 2 at 3.02 Å) [SnBr₆ octahedron, angles 84 to 97°]", "Br1": "2 Ag at 2.66 Å (115° apart), 1 Sn at 3.00 Å and 2 Rb at 3.66 and 3.83 Å", "Br2 and Br3": "2 Sn at 3.00 to 3.02 Å (96 to 97° apart) and 3 Rb at 3.43 to 3.62 Å", "Br4": "1 Sn at 2.96 Å, 1 Ag at 2.98 Å (Sn–Br–Ag 171°) and 4 Rb (2 at 3.48 and 2 at 3.50 Å)", "Br5": "1 Ag at 2.61 Å and 4 Rb (2 at 3.32 and 2 at 3.34 Å)"}, "lowest_mixture_of_other_formulas": [{"formula": "Rb2SnBr6", "space_group": "Fm-3m", "share_of_atoms": 0.429, "formation_energy_eV_per_atom": -1.399, "structure_is_from": "the Materials Project"}, {"formula": "Rb3Sn2Br7", "space_group": "P2_1/c", "share_of_atoms": 0.381, "formation_energy_eV_per_atom": -1.453, "structure_is_by_analogy": true}, {"formula": "Rb2AgBr3", "space_group": "Pnma", "share_of_atoms": 0.095, "formation_energy_eV_per_atom": -1.481, "structure_is_from": "the Materials Project"}, {"formula": "Ag", "share_of_atoms": 0.095}], "energy_above_that_mixture_meV_per_atom": 25}, "notes_on_the_results": {"notes": ["The crystal's relaxation moved far from the starting structure.", "Through its 4 Br, Ag shares corners with 2 Ag (Ag–Br–Ag 115°) and 3 Sn. Through its 6 Br, Sn shares edges with 2 Sn, and corners with 3 Ag. That count leaves out Rb.", "No moments survive from a start with parallel spins.", "The band gap is indirect, from a point near k = (0.3, 0.99, 0) to Γ. The least direct gap lies at the zone-boundary point k = (0, 1, 0). Here k is in the reciprocal axes of the conventional cell."], "on_the_method": {"known_error": "On compounds with a large volume per atom in our tests, it missed measured formation enthalpies by 0.06 eV per atom and volumes by 1.7% on average. Its competing phases and elements may have used any of our builds. Put on one zero, their energies agreed within 0.13 meV per atom in nine of ten, but about one magnetic run in fifty ended in another state."}}, "run_times": {"relaxation_and_ground_state": ["The learned potential PET-MAD, first guess at the structure, which DFT may not use (18 atoms): 15 s on 4 vCPUs (AMD EPYC).", "r²SCAN+rVV10 single point, 2 runs (18 atoms): 24 s (10 k-points) and 60 s (20 k-points, spin-polarised) on 4 vCPUs (Intel Xeon).", "r²SCAN+rVV10 single point (18 atoms, 80 k-points): 27 s on 16 vCPUs (Intel Xeon).", "r²SCAN+rVV10 relaxation (18 atoms, 20 k-points, 11 steps): 29 s on 16 vCPUs (Intel Xeon).", "r²SCAN+rVV10 single point with band energies, 3 runs (18 atoms, 20 k-points): from 29 s (bands at 55 k-points) to 29 s (bands at 28 k-points) on 16 vCPUs (Intel Xeon), summing to 87 s.", "r²SCAN+rVV10+SOC single point with band energies (18 atoms, 10 k-points, bands at 11 k-points): 39 s on 16 vCPUs (Intel Xeon).", "Together these used 55 vCPU-minutes."]}}